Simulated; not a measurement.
{"material": "amorphous HfO₂", "defect": "Mg in place of Hf", "method": "These results are calculated by density functional theory, in the hybrid HSE06 unless a key names another functional. The film is modelled by 6 periodic cells, with no surface, which were chosen from 12 for a low energy and a wide gap. First the learned potential PET-MAD-S 1.6 quenched them from the melt at about 70 K/ps, with springs to keep hot anions from pairing. r²SCAN then aged each by keeping whichever of over 100 local disturbances lowered it, and r²SCAN+rVV10 relaxed it to zero stress. Plain r²SCAN then relaxed its atoms once more. Each site is a random Hf atom of a cell. The film only relaxes about the defect, and isn't melted or annealed with it, so an impurity that was there during growth may be bonded otherwise. Our plane-wave PAW DFT code relaxed each charge at fixed volume and spin, first in r²SCAN (500 eV) from distorted starts and from the neighbouring charges' structures, and then in HSE06 (450 eV) from the best of those, at Γ. Spin–orbit coupling and zero-point motion are left out. Charged cells have Kumagai and Oba's correction, and vertical levels that of Gake et al., both in our own code, with the film's dielectric constants from perturbation theory in r²SCAN, at Γ in one to three of its cells.", "known_error": "In our tests, mostly on vacancies, H and main-group guests in oxides and nitrides, a site's thermodynamic level in HSE06 moved by 0.05 eV in VASP at the same structures (root mean square), by 0.2 in a cell four times as large, and by 0.2 with 60% more starts, which moved a mean of six sites by 0.1. Most hardly moved, and a few by 1 eV or more. Those starts moved HSE06's vertical levels by 0.4 eV, and formation energies in both HSE06 and r²SCAN by 0.2, apart from two sites in Si₃N₄. Where we compared them, HSE06's gaps of such cells lay from about 1.5 eV under measured ones (SiO₂ and AlN) to about 1 over (Nb₂O₅), so whether a level near an edge is in a real film's gap isn't settled.", "check_against_measurements": "In HSE06, eleven vertical levels in amorphous oxides were 0.9 eV from measured absorption, photoemission and detrapping energies (root mean square), which misses our bar of 0.6, though an absorption also has the attraction that these leave out. The error in a change was 1.2 eV, against 2.1 for predicting none. HSE06's thermodynamic levels in two silicate glasses failed against redox potentials in melts: under 80% of pairs were in order, and changes were worse than predicting none. A melt compensates each charge and these cells don't, and the errors follow the defect's charge, by about 1 eV for each unit.", "definitions": "A level is the Fermi level at which two relaxed charges are equal in energy, whatever barrier lies between them. A vertical level keeps the atoms of its first charge, and has no attraction between electron and hole. Each method's edges are its own highest filled and lowest empty levels of the same cell with nothing added. They can be tail states, and they and the film's own traps can lie on the miscoordinated atoms that a fast quench leaves. U is the level at which a charge gains an electron less that at which it loses one. It is given only at sites where every carrier is on or beside the defect, and the spin on the Mg changes in both steps with no bond between anions made or broken, so its mean needn't be the difference of the mean levels. A carrier counts as spread if under about half of it lies in a sphere of 15 atoms' volume. So small a cell can't hold a shallow, hydrogen-like state. A state with no unpaired electron is spin-restricted. Each method has its own state of each charge, which is the lowest that it found, except that one with a spread carrier has to be 0.7 eV lower to count, and one with a carrier trapped elsewhere 0.5 eV. Charges that weren't tried can be lower, as the film itself can trap further carriers. A bond is any contact within 0.45 Å of the covalent radii's sum that no third atom bridges at over 80°. Formation energies have the Fermi level at the method's own valence edge, and exchange atoms with hcp Mg and hcp Hf. They leave out what the glass itself gained, where undoing the defect shows a gain. If the Mg held all the change, its formal valence would be the charge plus 4. An atom's spin or share is that in its Voronoi cell.", "charges_tried": ["0", "−1", "−2"], "site": "1 of 6", "place_angstrom": [0.2, 3.37, 9.79], "bonds_of_the_Hf_that_was_there_in_r2scan": "O at 2.08, O at 2.11, O at 2.12, O at 2.13, O at 2.17, O at 2.26, O at 2.38, O at 2.56 Å", "the_host_cells_atoms_by_number_of_bonds_in_r2scan": {"Hf": {"6": 14, "7": 14, "8": 8}, "O": {"2": 1, "3": 41, "4": 29, "5": 1}}, "structure_before_relaxing_made_from_the_r2scan_host": {"lattice_angstrom": [[10.566, 0.143, -0.157], [0.142, 10.863, -0.103], [-0.16, -0.101, 11.085]], "positions_angstrom": {"Hf1": [2.83, 9.88, 4.2], "Hf2": [1.1, 7.46, 5.82], "Hf3": [1.39, 3.92, 6.67], "Hf4": [3.85, 0.9, 6.82], "Hf5": [7.63, 8.93, 0.02], "Hf6": [0.51, 0.97, 2.54], "Hf7": [5.43, 5.91, 0.82], "Hf8": [6.88, 2.79, 9.57], "Hf9": [7.76, 5.95, 9.0], "Hf10": [4.7, 8.28, 9.58], "Hf11": [6.27, 1.46, 5.02], "Hf12": [2.4, 4.17, 1.29], "Hf13": [4.3, 10.54, 1.34], "Hf14": [9.91, 8.02, 3.05], "Hf15": [9.15, 10.54, 5.29], "Hf16": [3.37, 2.3, 9.87], "Hf17": [4.66, 7.24, 6.59], "Hf18": [7.89, 0.35, 2.36], "Hf19": [9.37, 0.56, 10.02], "Hf20": [6.86, 10.21, 8.13], "Hf21": [10.09, 8.23, 8.78], "Hf22": [8.76, 3.55, 6.16], "Hf23": [6.33, 8.5, 3.11], "Hf24": [0.06, 4.59, 3.46], "Hf25": [2.98, 2.38, 4.25], "Hf26": [1.3, 10.69, 7.79], "Hf27": [5.25, 2.62, 1.64], "Hf28": [8.43, 3.65, 1.19], "Hf29": [0.07, 6.25, 0.44], "Hf30": [7.87, 7.48, 5.91], "Hf31": [2.57, 5.91, 9.0], "Hf32": [5.49, 4.24, 6.86], "Hf33": [1.37, 9.25, 11.39], "Hf34": [6.95, 5.21, 3.91], "Hf35": [3.57, 5.76, 3.68], "O36": [3.37, 9.23, 10.92], "O37": [9.57, 8.49, 5.09], "O38": [4.22, 0.54, 4.81], "O39": [8.63, 4.25, 3.15], "O40": [2.27, 2.12, 6.36], "O41": [9.65, 5.28, 9.69], "O42": [1.65, 5.54, 2.61], "O43": [7.63, 1.1, 8.89], "O44": [7.4, 4.0, 7.93], "O45": [3.64, 5.94, 1.58], "O46": [0.39, 12.24, 8.94], "O47": [6.81, 3.52, 5.24], "O48": [5.11, 5.43, 5.17], "O49": [10.19, 3.73, 7.6], "O50": [8.99, 2.66, 10.37], "O51": [10.46, 3.65, 5.08], "O52": [4.62, 2.68, 5.79], "O53": [3.1, 7.26, 5.18], "O54": [4.35, 1.15, 11.2], "O55": [5.33, 8.9, 7.7], "O56": [0.48, 11.11, 0.58], "O57": [2.15, -0.59, 2.12], "O58": [1.9, 2.61, -0.04], "O59": [2.14, 3.74, 8.69], "O60": [1.23, 8.68, 4.12], "O61": [7.28, 10.46, 4.15], "O62": [7.04, 4.73, 10.56], "O63": [3.84, 1.41, 2.5], "O64": [6.16, 7.8, 1.01], "O65": [2.97, 0.69, 8.67], "O66": [1.38, 2.88, 2.81], "O67": [6.01, 9.84, 10.01], "O68": [10.43, 4.32, 0.96], "O69": [8.49, 10.78, 0.35], "O70": [8.93, 7.05, 7.67], "O71": [0.64, 8.7, 7.35], "O72": [0.51, 8.13, 1.46], "O73": [8.61, 9.6, 9.19], "O74": [5.5, 6.5, 3.01], "O75": [8.98, 7.48, 10.52], "O76": [10.68, 6.4, 4.44], "O77": [6.57, 1.85, 3.04], "O78": [4.28, 3.85, 0.23], "O79": [2.4, 4.37, 4.91], "O80": [1.57, 5.08, 10.73], "O81": [3.95, 5.31, 7.51], "O82": [3.97, 3.81, 2.96], "O83": [7.83, 7.12, 3.82], "O84": [8.25, 5.44, 5.61], "O85": [5.99, 8.08, 5.23], "O86": [9.84, 10.76, 3.3], "O87": [0.06, 11.17, 6.43], "O88": [6.11, -0.6, 1.78], "O89": [9.62, 6.34, 2.04], "O90": [6.39, 6.3, 7.3], "O91": [4.21, 6.37, 10.19], "O92": [3.28, 7.69, 8.19], "O93": [6.61, 7.43, 9.67], "O94": [6.91, 2.36, 0.45], "O95": [5.85, 0.65, 6.95], "O96": [9.22, 1.97, 2.02], "O97": [1.09, 7.4, 10.07], "O98": [8.2, 1.56, 5.74], "O99": [6.47, 4.42, 1.95], "O100": [8.0, 9.49, 6.66], "O101": [0.52, 9.84, 9.56], "O102": [8.29, 8.94, 2.13], "O103": [1.32, 5.94, 7.26], "O104": [1.69, 0.76, 4.18], "O105": [2.78, 10.13, 6.31], "O106": [4.37, 9.18, 3.05], "O107": [5.03, 2.86, 8.65], "Mg108": [0.2, 3.37, 9.79]}}, "gap_in_hse06_ev": 5.63, "gap_in_r2scan_ev": 4.49, "levels": [{"charges": "0/−1", "above_valence_edge_in_hse06_ev": 2.66, "below_conduction_edge_in_hse06_ev": 2.97, "above_valence_edge_in_r2scan_ev": 1.66, "notes_on_hse06": ["Here a carrier lies mainly on the film's atoms beyond the defect's first neighbours at charge 0, in a trap that the film has anyway or that the defect made."]}, {"charges": "−1/−2", "above_valence_edge_in_hse06_ev": 1.4, "below_conduction_edge_in_hse06_ev": 4.24, "above_valence_edge_in_r2scan_ev": 0.69, "notes_on_hse06": ["Here the spin changes on the atoms beside the Mg, and hardly on the Mg itself."]}, {"charges": "0/−2", "above_valence_edge_in_hse06_ev": 2.03, "below_conduction_edge_in_hse06_ev": 3.6, "above_valence_edge_in_r2scan_ev": 1.17, "notes_on_hse06": ["Here a carrier lies mainly on the film's atoms beyond the defect's first neighbours at charge 0, in a trap that the film has anyway or that the defect made."]}], "vertical_levels": [{"from_charge": "−1", "to_charge": "−2", "above_valence_edge_in_hse06_ev": 2.95, "below_conduction_edge_in_hse06_ev": 2.69}, {"from_charge": "−2", "to_charge": "−1", "above_valence_edge_in_hse06_ev": 0.18, "below_conduction_edge_in_hse06_ev": 5.45}], "states_in_hse06": [{"charge": "0", "unpaired_electrons": 0, "carriers": "some trapped elsewhere in the film", "lowest_of_the_charges_tried_at_fermi_levels": "below 2.03 eV", "formation_energy_in_r2scan_ev": 6.26, "bonds_of_the_added_Mg": "O at 2.03, O at 2.07, O at 2.08, O at 2.09, O at 2.33, O at 2.35 Å", "new_bonds_between_anions": ["O45–O74 at 1.44 Å"], "trapped_pairs": [{"what": "two holes, in a new bond", "mainly_on": [{"atom": "O45", "from_the_added_atom_angstrom": 6.2, "bonds": "O at 1.44, Hf at 2.16, Hf at 2.17 Å"}, {"atom": "O74", "from_the_added_atom_angstrom": 7.5, "bonds": "O at 1.44, Hf at 2.11, Hf at 2.29, Hf at 2.41 Å"}]}], "other_minima": [{"uncorrected_energy_over_this_in_hse06_ev": 0.93, "unpaired_electrons": 0, "carriers": "on or beside the defect"}], "unpaired_electrons_tried_in_either_method": [0, 2], "starts": {"HSE06": 4, "r²SCAN": 23}, "largest_force_ev_per_angstrom": 0.009, "relaxed_positions_of_atoms_that_moved_over_0.15_angstrom": {"Hf7": [5.71, 5.94, 0.41], "Hf12": [2.29, 3.99, 1.26], "Hf35": [3.45, 5.69, 3.86], "O42": [1.82, 5.53, 2.57], "O45": [4.32, 6.4, 2.01], "O46": [0.3, 12.16, 8.81], "O64": [6.39, 7.65, 1.21], "O74": [5.19, 6.63, 3.13], "O80": [1.7, 5.21, 10.91], "O81": [4.05, 5.37, 7.63], "O83": [7.65, 7.05, 3.81], "O91": [4.02, 6.46, 10.35], "O93": [6.42, 7.11, 9.88], "Mg108": [0.06, 3.25, 9.6]}}, {"charge": "−1", "unpaired_electrons": 1, "carriers": "on or beside the defect", "formation_energy_in_r2scan_ev": 7.92, "correction_included_in_hse06_ev": 0.35, "bonds_of_the_added_Mg": "O at 2.06, O at 2.08, O at 2.09, O at 2.18, O at 2.23, O at 2.41 Å", "atoms_with_most_spin": [{"atom": "O46", "spin": 0.81, "from_the_added_atom_angstrom": 2.2, "bonds": "Mg at 2.18, Hf at 2.21, Hf at 2.22 Å"}, {"atom": "O49", "spin": 0.11, "from_the_added_atom_angstrom": 2.1, "bonds": "Hf at 2.01, Hf at 2.07, Mg at 2.08 Å"}], "other_minima": [{"uncorrected_energy_over_this_in_hse06_ev": -0.13, "unpaired_electrons": 1, "carriers": "some trapped elsewhere in the film"}], "unpaired_electrons_tried_in_either_method": [1], "starts": {"HSE06": 4, "r²SCAN": 10}, "largest_force_ev_per_angstrom": 0.025, "relaxed_positions_of_atoms_that_moved_over_0.15_angstrom": {"O49": [10.19, 3.55, 7.59], "O80": [1.63, 5.21, 10.8]}}, {"charge": "−2", "unpaired_electrons": 0, "lowest_of_the_charges_tried_at_fermi_levels": "above 2.03 eV", "formation_energy_in_r2scan_ev": 8.61, "correction_included_in_hse06_ev": 0.87, "bonds_of_the_added_Mg": "O at 2.04, O at 2.08, O at 2.11, O at 2.12, O at 2.33, O at 2.37 Å", "unpaired_electrons_tried_in_either_method": [0], "starts": {"HSE06": 2, "r²SCAN": 8}, "largest_force_ev_per_angstrom": 0.01, "relaxed_positions_of_atoms_that_moved_over_0.15_angstrom": {"O80": [1.65, 5.2, 10.82], "Mg108": [0.07, 3.31, 9.63]}}]}